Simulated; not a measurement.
{"formula": "Rb3YAc2O6", "space_group": "C2/m", "property": "band gap", "method": {"name": "HSE06, without phonons or spin–orbit coupling, but for the values that name the coupling", "program": "dft", "known_error": "In our tests on crystals other than halides to which it gave 4 to 6 eV, HSE06 missed 14 measured band gaps by 0.4 eV on average, nearly always too narrow, and 28 edges of absorption by as much, either way."}, "notes": ["HSE06's band edges were sought on its k-mesh, at points where the ground state's bands lie at or near their edges, and where its own levels pointed to a narrower gap. So a place that symmetry doesn't fix is usually taken from those bands, and is only rough.", "The change that spin–orbit coupling makes to the gap is from HSE06 made self-consistent with it.", "Coordinates of k are in the reciprocal axes of the conventional cell."], "structure": {"cell": {"a": 6.478, "b": 11.225, "c": 6.904, "beta": 108.12}, "sites": [["Rb", "2a", 0, 0, 0], ["Rb", "4g", 0, 0.3386, 0], ["Y", "2d", 0, 0.5, 0.5], ["Ac", "4h", 0, 0.1669, 0.5], ["O", "4i", 0.2498, 0, 0.6825], ["O", "8j", 0.2159, 0.3448, 0.6828]], "relaxed_in": "r²SCAN", "starting_structure": "a calculated one from the Alexandria database"}, "values": {"band_gap_eV": 4.48, "gap_type": "indirect, but nearly direct", "valence_top_at": "near k = (0.42, 0, 0.35)", "conduction_bottom_at": "Γ", "least_direct_gap_eV": 4.49, "least_direct_gap_at": "Γ", "band_gap_with_spin_orbit_eV": 4.26, "gap_type_with_spin_orbit": "indirect", "least_direct_gap_with_spin_orbit_eV": 4.36}, "ground_state": {"method": "r²SCAN", "program": "dft", "energy_above_hull_meV_per_atom": 17, "band_gap_eV": 3.65, "band_gap_with_spin_orbit_eV": 3.45, "magnetic_order": "none"}, "run_times": {"this_property": ["HSE06 single point with band energies, 2 runs (12 atoms, 3×3×3 k-mesh): 14 s (bands at 2 k-points) and 39 s (bands at 7 k-points) on 16 vCPUs (Intel Xeon).", "HSE06+SOC single point with band energies (12 atoms, 3×3×3 k-mesh, bands at 2 k-points): 7.6 min on 32 vCPUs (Intel Xeon).", "Together these used 4.3 vCPU-hours."]}}